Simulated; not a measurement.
{"formula": "Cu2CdB2O6", "space_group": "P2_1/c", "property": "effective masses", "method": {"name": "r²SCAN without spin–orbit coupling or phonons, as the bare bands' conductivity masses, averaged over each edge's carriers at 300 K", "program": "The DFT code and BoltzTraP2 26.3.1"}, "notes": ["A carrier's mass is the harmonic mean over directions.", "The distance to the next band is the least at one k-point, among the states within 0.1 eV of the edge.", "The moments are held in their order, which a real crystal may have lost at 300 K. Another order, even of nearly the same energy, can halve or double a heavy mass.", "Values are capped at 50 mₑ. A heavier mass is only rough, and the interpolation's noise can make it far too light.", "Coordinates of k are in the reciprocal axes of the conventional cell.", "The remaining notes are on the crystal's structure and ground state.", "r²SCAN can choose the wrong magnetic order, or give one to a crystal that really has none."], "caution": "Some of these results are doubtful; see the notes after them.", "structure": {"cell": {"a": 3.45, "b": 15.113, "c": 9.337, "beta": 93.67}, "sites": [["Cu", "4e", 0.1825, 0.2464, 0.1318], ["Cu", "4e", 0.1853, 0.0404, 0.6338], ["Cd", "4e", 0.2933, 0.6313, 0.6149], ["B", "4e", 0.2896, 0.6528, 0.0815], ["B", "4e", 0.3923, 0.0889, 0.1853], ["O", "4e", 0.1563, 0.5731, 0.0333], ["O", "4e", 0.1837, 0.1495, 0.734], ["O", "4e", 0.2153, 0.124, 0.0625], ["O", "4e", 0.2413, 0.7301, 0.0092], ["O", "4e", 0.4569, 0.0035, 0.2136], ["O", "4e", 0.4952, 0.6579, 0.2172]], "relaxed_in": "r²SCAN", "starting_structure": "a measured one from the Crystallography Open Database"}, "values": {"electron_mass_mₑ": 29, "electron_masses_by_direction_mₑ": {"at 13° from the normal to the bc plane": 18, "along b": 31, "at 13° from c": "over 50"}, "electron_density_of_states_mass_mₑ": 15, "effective_density_of_conduction_states_at_300_K_per_cm3": 1.5e+21, "conduction_bottom_at": "Γ", "distance_to_the_next_conduction_band_of_its_spin_eV": 0.0, "hole_mass_mₑ": 7.6, "hole_masses_by_direction_mₑ": {"along b": 2.7, "at 28° from the normal to the bc plane": "over 50", "at 8° from [10−1]": "over 50"}, "hole_density_of_states_mass_mₑ": 12, "effective_density_of_valence_states_at_300_K_per_cm3": 1e+21, "valence_top_at": "zone-boundary point k = (0.5, 0, 0)", "distance_to_the_next_valence_band_of_its_spin_eV": 0.0}, "ground_state": {"method": "r²SCAN", "program": "dft", "energy_above_hull_meV_per_atom": 31, "magnetic_order": "antiferromagnetic"}, "notes_on_the_results": {"notes": ["Electrons, whose edge lies at Γ: 18.5 mₑ at 13° from the normal to the bc plane, 30.7 along b and 56 at 13° from c, with a harmonic mean of 28.7. Their density-of-states mass, with all bands and valleys, is 15.1 mₑ. At the edge's own wavevector, the next band of its spin lies 0.04 eV higher. Among the states within 0.1 eV of the edge, that vertical distance falls to zero.", "Holes, whose edge lies at the zone-boundary point k = (0.5, 0, 0): 2.74 mₑ along b, 55 at 28° from the normal to the bc plane and 83 at 8° from [10−1], with a harmonic mean of 7.59. Their density-of-states mass, with all bands and valleys, is 11.9 mₑ. At the edge's own wavevector, the next band of its spin lies 0.13 eV lower. Among the states within 0.1 eV of the edge, that vertical distance falls to zero.", "HSE06 puts the valence top at Γ, so the holes' masses may differ from these.", "The gap of these bands, 1.43 eV, is well under HSE06's, 3.63, but HSE06 can overstate the gaps of such compounds, so either may be the nearer.", "The remaining notes are on the crystal's structure and ground state.", "Without a U, the gap in r²SCAN of a compound with moments on an open d shell can be several times too narrow."], "on_the_method": {"known_error": "We have no test on magnets or on bands as narrow as its electrons' and holes', whose masses depend strongly on the functional, and whose real carriers often hop as small polarons."}}, "run_times": {"this_property": ["r²SCAN single point with band energies, 8 runs (44 atoms, 88 k-points, spin-polarised): from 75 s (bands at 2 k-points) to 9.7 min (bands at 232 k-points) on 16 vCPUs, summing to 35 min.", "BoltzTraP2, band interpolation and Boltzmann transport (44 atoms, 24 bands, 491 irreducible k-points): 10 s on 4 vCPUs (AMD EPYC).", "Together these used 9.4 vCPU-hours."]}}